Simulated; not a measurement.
{"formula": "K3Ce3GeSe8", "space_group": "R-3m", "property": "relaxed structure and formation energy", "method": {"name": "r²SCAN+rVV10", "program": "dft", "known_error": "On compounds with a large volume per atom in our tests, it missed measured formation enthalpies by 0.06 eV per atom and volumes by 1.7% on average. Its competing phases and elements may have used any of our builds. Put on one zero, their energies agreed within 0.13 meV per atom in nine of ten, but about one magnetic run in fifty ended in another state."}, "notes": ["A learned potential took the relaxation's first steps, and DFT finished it. No distortion of lower symmetry was looked for, except any that an order of spins or orbitals brings, so the crystal may be unstable against one.", "The hull is built from a list of measured and predicted phases of these elements, in the same method. Most of those were relaxed by a learned potential and then loosely by DFT, which in a few left the potential's cell as it was.", "The states at the Fermi level are averaged over about 0.1 eV.", "A label such as Se1 counts that element's sites, in the structure's order.", "The formation energy is relative to bcc K, fcc Ce, diamond Ge and trigonal Se.", "Our list of phases has no other structure of this formula, so none was compared.", "r²SCAN leaves the 4f electron of trivalent Ce at the Fermi level, which can make an insulator a metal. A partly filled 4f shell has several states in r²SCAN, and a calculation can end in one that is up to 0.1 eV per atom above the lowest.", "r²SCAN+rVV10 can give a metal moments that are too large, or that the real one lacks, and can choose the wrong order.", "The moment on Ce is the spin alone, without the orbital moment, which opposes the spin and is usually larger."], "caution": "Some of these results are doubtful; see the notes after them.", "structure": {"cell": {"a": 8.454, "c": 22.628}, "sites": [["K", "9d", 0.5, 0, 0.5], ["Ce", "9e", 0.5, 0, 0], ["Ge", "3a", 0, 0, 0], ["Se", "6c", 0, 0, 0.2623], ["Se", "18h", 0.1655, 0.8345, 0.0664]], "relaxed_in": "r²SCAN+rVV10", "before_relaxation": {"source": "a calculated one from the Alexandria database", "space_group": "R-3m", "cell": {"a": 8.535, "c": 23.054}, "sites": [["K", "9d", 0.5, 0, 0.5], ["Ce", "9e", 0.5, 0, 0], ["Ge", "3a", 0, 0, 0], ["Se", "6c", 0, 0, 0.2635], ["Se", "18h", 0.1658, 0.8342, 0.065]]}}, "values": {"formation_energy_eV_per_atom": -1.599, "energy_above_hull_meV_per_atom": 103, "cohesive_energy_eV_per_atom": 4.36, "band_gap_eV": 0.0, "states_at_fermi_level_per_eV_per_atom": 0.99, "unenhanced_sommerfeld_coefficient_mJ_per_K2_per_mol_of_atoms": 2.34, "density_g_per_cm3": 4.42, "volume_Å3_per_atom": 31.13, "magnetic_order": "ferromagnetic", "kind_of_order_is_decided_in_this_method": false, "net_moment_μB_per_formula_unit": 1.0, "dimensions_of_bonding": 3, "is_polar": false, "nearest_neighbours_Å": {"Ge–Se": 2.85, "Ce–Se": 2.87, "K–Se": 3.26}, "neighbours": {"K": "6 Se (2 at 3.26 and 4 at 3.33 Å) [KSe₆ octahedron, angles 78 to 102°]", "Ce": "6 Se (4 at 2.87 and 2 at 2.92 Å) [CeSe₆ octahedron, angles 84 to 96°]", "Ge": "6 Se at 2.85 Å [GeSe₆ octahedron, angles 85 to 95°]", "Se1": "3 Ce at 2.92 Å and 3 K at 3.26 Å", "Se2": "1 Ge at 2.85 Å, 2 Ce at 2.87 Å and 2 K at 3.33 Å"}, "lowest_mixture_of_other_formulas": [{"formula": "KCeSe2", "space_group": "R-3m", "share_of_atoms": 0.533, "formation_energy_eV_per_atom": -2.028, "structure_is_by_analogy": true}, {"formula": "KCeGeSe4", "space_group": "P2_1", "share_of_atoms": 0.467, "formation_energy_eV_per_atom": -1.331, "structure_is_from": "the Materials Project"}], "energy_above_that_mixture_meV_per_atom": 103}, "notes_on_the_results": {"notes": ["Through its 6 Se, Ce shares edges with 4 Ce and 2 Ge. Through its 6 Se, Ge shares edges with 6 Ce. That count leaves out K.", "The magnetic order is undecided, since the lowest states are too close to rank with confidence.", "Any gap is under 0.05 eV. Its Fermi level lies less than 0.1 eV below a gap of about 0.4 eV, with 2 holes between them for every 15 atoms."]}, "run_times": {"relaxation_and_ground_state": ["The learned potential PET-MAD, first guess at the structure, which DFT may not use (15 atoms): 10 s on 4 vCPUs (AMD EPYC).", "r²SCAN+rVV10 single point, 2 runs (15 atoms): 25 s (100 k-points, light settings) and 52 s (25 k-points, spin-polarised) on 4 vCPUs (Intel Xeon).", "r²SCAN+rVV10 single point, 2 runs (spin-polarised, light settings): 59 s (15 atoms, 100 k-points) and 2.5 min (30 atoms, 64 k-points) on 16 vCPUs (Intel Xeon).", "r²SCAN+rVV10 relaxation, 3 runs (spin-polarised): from 55 s (15 atoms, 6×6×6 k-mesh, 2 steps) to 3.8 min (30 atoms, 108 k-points, 2 steps) on 16 vCPUs (Intel Xeon), summing to 5.7 min.", "r²SCAN+rVV10 single point, 3 runs (spin-polarised, light settings): from 1.7 min (15 atoms, 128 k-points) to 3.0 min (15 atoms, 100 k-points) on 16 vCPUs (Intel Xeon), summing to 7.5 min.", "r²SCAN+rVV10 single point (30 atoms, 96 k-points, spin-polarised): 2.0 h on 32 vCPUs (Intel Xeon).", "r²SCAN+rVV10 relaxation (30 atoms, 96 k-points, spin-polarised, 2 steps): 2.5 h on 32 vCPUs (Intel Xeon).", "r²SCAN+rVV10 single point with band energies, 2 runs (15 atoms, 6×6×6 k-mesh, spin-polarised): 34 s (bands at 18 k-points) and 79 s (bands at 66 k-points) on 16 vCPUs (Intel Xeon).", "Together these used 151 vCPU-hours."]}}